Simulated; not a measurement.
{"material": "amorphous SiO₂/largely crystalline HfO₂ with an oxide layer of 50% In and 50% Nb, at 10.9×10¹⁴ cations/cm²", "family": "thinner and thicker dipole layers between amorphous silica and largely crystalline hafnia", "design": {"dopant": "Nb", "codopant": "In", "share": 50, "cations": 12}, "added_cations_1e14_per_cm2": {"In": 5.44, "Nb": 5.44}, "method": "Learned potentials made this structure. NEP89 quenched the two films, and PET-MAD relaxed them, and then, with every mass set to 25 u, melted the middle of the stack at 5000 K, held it at 3200 K for 4.5 ps, cooled it to 1400 K in 9 ps and then to 100 K, and relaxed it. r²SCAN at 500 eV (PAW, Γ point, dipole correction) then relaxed it for up to 12 steps, towards 0.12 eV/Å. Atoms tagged 0 stayed where the potentials put them, and those tagged 2 moved as one body. The undoped stacks' and crystalline oxides' values were calculated beforehand in the DFT code, with the same PAW files. A threshold shift is the vacuum step of a blank, which is the same stack with a layer of HfO₂, less this stack's. The blank's layer has as many cations as this one. What HSE06 adds to the blank is taken from a blank with eight. No cell was tested for whether bonds still join the silica to the hafnia.", "check_against_measurements": "At this dose the method failed its check. With La, Al and Y, mean shifts from the blank were 0.37 V off, where predicting no shift gives 0.29, though the three came out in the measured order. From the stack with no layer, which wasn't the check's zero, they were 0.20 V off. The measured values were interpolated or scaled from other doses, and the other elements and quantities are unchecked at this one. No measured shift was compared for In. No measured shift was compared for Nb.", "limits": "There is no silicon channel, gate metal or fixed charge, and the layer was put at the interface by hand. The potentials have no explicit long-range electrostatics. PET-MAD's energies favour large dipoles more than r²SCAN's do, so it probably exaggerates differences between layers. The slab's free faces can set its gap. The melt's height is fixed by an assumed volume for each oxide, which the added thickness mostly repeats.", "note": "This is one small glass. Its step scatters from glass to glass by 0.6 to 1.2 V, depending on the layer, so only the mean of many is a prediction. A state's shares are as the DFT code divides it among the atoms, and another division would give other shares.", "zero_of_the_shifts": "The blank only adds HfO₂ to HfO₂, which should shift nothing, yet its vacuum step lies 0.41 ± 0.05 V from that of the stack with no layer, for an unknown cause. So the zero of these shifts is unsure by about that much, and those from the blank were mostly more negative than the measured ones. This layer's mean shift is negative from the blank and positive from the stack with no layer, so the calculation doesn't show which way it moves a threshold.", "threshold_shift_of_all_cells_V": {"mean": -0.185, "standard_error": 0.071, "cells": 127, "mean_from_the_stack_with_no_layer": 0.226}, "r2SCAN": {"vacuum_step_hafnia_less_silica_eV": -0.821, "slab_gap_eV": 3.169, "highest_filled_state_shares": {"O": 0.95, "Si": 0.0, "Hf": 0.04, "In": 0.0, "Nb": 0.0}, "lowest_empty_state_shares": {"O": 0.35, "Si": 0.01, "Hf": 0.01, "In": 0.05, "Nb": 0.58}, "threshold_shift_V": -1.725, "largest_force_left_eV_per_angstrom": 0.306, "dopants": {"In": {"effective_coordination_number": 4.35, "oxygen_bond_angstrom": 2.093, "share_of_its_oxygens_on_Si": 0.2, "share_of_its_oxygens_on_Hf": 0.56}, "Nb": {"effective_coordination_number": 4.5, "oxygen_bond_angstrom": 1.911, "share_of_its_oxygens_on_Si": 0.27, "share_of_its_oxygens_on_Hf": 0.18}}, "Si_O_Si_bridges": 43, "oxygens_on_one_Si": 10, "O_O_bonds": 0}, "structure_from_the_learned_potentials": {"cell_angstrom": [10.5, 10.5, 31.0], "elements": "O O Si O O O O Si Si O O Si O O O Si O O Si Si Si O O Si O O O Si O O Si Si O O O O O Si Si O O O Si Si O O Si O O Si O O O O O O O O O Si O Si Si O O O O Si Si O O Si Hf O O O Hf Hf O O O Hf O Hf O Hf Hf O O Hf Hf O O O O Hf O O O O Hf Hf O Hf Hf O O O O O O O O O Hf Hf Hf Hf O O O O O Hf O O Hf O O O O Hf O O O Hf Hf O O O Hf O O O In O Nb Nb O In O O O Nb Nb O O Nb O O O O O In O O O O O In O O Nb O In O O O In O", "tags": "100010111010110001101101111100110011101101010001000101011110010100001000112212121111212222222122211212122112112211121222122111111112122211221221111111111111111111111111111111111111", "positions_angstrom": [[8.597, 2.103, 10.893], [0.514, 7.755, 8.186], [7.578, 5.099, 6.224], [5.448, 2.96, 7.579], [9.745, 10.379, 11.321], [6.96, 9.418, 6.007], [9.686, 6.381, 12.978], [8.416, 3.346, 11.911], [3.396, 0.105, 9.644], [1.35, 4.02, 5.64], [2.423, 3.495, 10.941], [0.034, 3.964, 6.624], [0.674, 1.885, 10.275], [6.584, 6.956, 15.376], [3.249, 5.728, 5.87], [6.077, 6.374, 8.478], [7.47, 6.648, 5.651], [10.11, 6.413, 10.162], [9.759, 1.156, 10.332], [3.808, 7.034, 6.634], [5.602, 3.022, 11.141], [6.929, 3.896, 11.516], [5.039, 7.69, 5.806], [8.336, 9.991, 12.065], [1.431, 5.738, 11.986], [7.245, 9.807, 10.859], [5.98, 1.547, 10.644], [4.997, 6.807, 11.367], [6.71, 7.757, 7.911], [0.316, 5.029, 7.816], [6.212, 0.133, 9.91], [1.899, 1.998, 11.293], [4.504, 6.445, 8.008], [2.979, 3.756, 7.711], [8.613, 3.049, 13.469], [2.789, 0.647, 11.068], [9.642, 4.304, 11.462], [4.164, 3.02, 8.536], [10.285, 5.742, 11.638], [8.226, 0.765, 16.16], [4.05, 3.232, 5.388], [2.031, 5.818, 9.507], [5.555, 2.891, 5.972], [9.768, 7.825, 13.698], [9.461, 0.794, 8.818], [3.743, 1.508, 8.944], [9.966, 0.881, 7.289], [4.798, 9.839, 9.852], [0.534, 10.145, 6.976], [2.902, 4.169, 6.12], [2.411, 9.718, 8.716], [5.977, 6.508, 10.096], [6.595, 4.036, 5.46], [4.792, 2.841, 12.554], [0.008, 2.388, 7.012], [7.861, 0.522, 13.221], [5.924, 6.893, 12.703], [3.876, 7.994, 11.419], [1.432, 1.959, 12.829], [0.559, 6.25, 8.827], [9.084, 4.483, 6.059], [5.47, 6.66, 14.277], [1.488, 8.949, 7.63], [4.782, 3.707, 9.888], [8.576, 0.774, 6.479], [6.12, 1.372, 5.797], [6.996, 5.216, 7.76], [7.029, 0.372, 6.733], [2.527, 5.1, 10.881], [2.605, 8.134, 6.744], [6.599, 0.377, 8.358], [6.583, 7.89, 6.287], [1.227, 1.842, 19.636], [2.791, 9.07, 22.013], [6.344, 5.511, 25.604], [1.425, 0.263, 23.798], [4.005, 3.676, 21.446], [2.536, 9.01, 24.08], [7.722, 8.922, 18.093], [9.202, 3.761, 23.6], [4.693, 9.093, 17.521], [1.578, 5.641, 20.165], [8.015, 9.046, 21.786], [9.399, 3.833, 21.433], [3.902, 2.013, 25.569], [1.397, 9.016, 20.503], [10.45, 0.259, 25.186], [3.955, 0.263, 23.604], [9.15, 2.012, 25.56], [2.539, 2.012, 24.089], [7.786, 5.51, 24.077], [9.149, 5.515, 25.556], [6.345, 9.006, 25.605], [8.046, 1.979, 21.944], [1.093, 2.011, 25.612], [5.2, 0.257, 25.189], [3.952, 3.76, 23.605], [5.332, 3.697, 19.877], [5.322, 9.026, 21.533], [6.671, 3.758, 23.798], [4.254, 7.304, 21.462], [5.199, 7.257, 25.183], [5.283, 5.53, 21.629], [5.2, 3.758, 25.19], [7.788, 2.009, 24.082], [8.023, 5.48, 21.931], [2.779, 5.544, 21.825], [1.422, 3.76, 23.799], [2.654, 1.802, 17.918], [5.478, 7.236, 19.667], [9.2, 7.259, 23.593], [6.672, 0.259, 23.795], [0.087, 5.48, 21.705], [4.02, 7.37, 14.513], [6.666, 2.068, 20.285], [10.447, 3.76, 25.188], [6.83, 8.888, 20.0], [2.536, 5.512, 24.083], [1.092, 5.513, 25.606], [9.204, 0.264, 23.598], [6.394, 2.545, 15.12], [3.95, 7.258, 23.599], [6.345, 2.007, 25.609], [4.111, 0.306, 21.509], [0.026, 2.11, 21.29], [0.337, 7.327, 19.974], [9.347, 0.28, 21.493], [7.973, 0.359, 19.922], [1.243, 4.285, 16.891], [0.044, 4.346, 19.469], [9.446, 5.868, 17.369], [10.447, 7.26, 25.18], [0.015, 9.013, 21.924], [1.419, 7.261, 23.788], [3.902, 9.008, 25.555], [7.786, 9.009, 24.075], [6.679, 5.454, 20.15], [0.125, 0.003, 19.853], [6.67, 7.26, 23.787], [1.094, 9.007, 25.605], [9.398, 7.201, 21.488], [9.151, 9.011, 25.55], [3.9, 5.513, 25.56], [2.117, 10.359, 15.414], [3.123, 3.79, 17.729], [0.891, 8.258, 13.717], [10.077, 4.136, 17.554], [0.878, 8.936, 15.878], [10.229, 2.09, 18.281], [2.681, 7.555, 13.003], [3.032, 5.624, 18.554], [9.566, 7.937, 15.313], [6.76, 5.216, 17.982], [1.455, 1.504, 14.66], [4.844, 3.231, 14.45], [1.987, 7.806, 16.701], [7.962, 7.135, 20.051], [6.682, 3.565, 17.062], [5.106, 5.039, 14.254], [2.83, 7.582, 19.996], [5.375, 0.392, 19.782], [10.311, 0.245, 14.349], [0.05, 9.667, 17.281], [8.966, 0.284, 18.036], [2.822, 1.945, 21.963], [4.78, 3.775, 16.532], [3.146, 2.436, 14.908], [8.687, 8.629, 12.842], [8.48, 3.552, 16.481], [3.746, 7.42, 17.995], [7.938, 3.745, 20.033], [6.676, 2.118, 18.151], [8.848, 1.449, 14.619], [2.458, 3.58, 20.0], [7.982, 7.254, 16.866], [5.308, 2.005, 21.781], [2.661, 0.153, 19.938], [0.092, 2.461, 15.378], [4.002, 0.32, 18.159], [3.951, 5.518, 11.515]]}, "structure_after_r2SCAN": {"cell_angstrom": [10.5, 10.5, 31.0], "elements": "O O Si O O O O Si Si O O Si O O O Si O O Si Si Si O O Si O O O Si O O Si Si O O O O O Si Si O O O Si Si O O Si O O Si O O O O O O O O O Si O Si Si O O O O Si Si O O Si Hf O O O Hf Hf O O O Hf O Hf O Hf Hf O O Hf Hf O O O O Hf O O O O Hf Hf O Hf Hf O O O O O O O O O Hf Hf Hf Hf O O O O O Hf O O Hf O O O O Hf O O O Hf Hf O O O Hf O O O In O Nb Nb O In O O O Nb Nb O O Nb O O O O O In O O O O O In O O Nb O In O O O In O", "tags": "100010111010110001101101111100110011101101010001000101011110010100001000112212121111212222222122211212122112112211121222122111111112122211221221111111111111111111111111111111111111", "positions_angstrom": [[8.556, 2.095, 10.868], [0.514, 7.755, 8.186], [7.578, 5.099, 6.224], [5.448, 2.96, 7.579], [9.729, 10.386, 11.318], [6.96, 9.418, 6.007], [9.603, 6.352, 12.942], [8.326, 3.351, 11.86], [3.376, 0.114, 9.654], [1.35, 4.02, 5.64], [2.357, 3.478, 11.074], [0.034, 3.964, 6.624], [0.649, 1.9, 10.267], [6.397, 7.063, 15.266], [3.249, 5.728, 5.87], [6.077, 6.374, 8.478], [7.47, 6.648, 5.651], [10.077, 6.379, 10.138], [9.737, 1.162, 10.331], [3.808, 7.034, 6.634], [5.547, 3.05, 11.093], [6.872, 3.934, 11.404], [5.039, 7.69, 5.806], [8.299, 9.995, 12.022], [1.37, 5.741, 11.984], [7.228, 9.832, 10.811], [5.942, 1.575, 10.614], [4.875, 6.855, 11.29], [6.71, 7.757, 7.911], [0.316, 5.029, 7.816], [6.186, 0.156, 9.898], [1.825, 1.964, 11.349], [4.504, 6.445, 8.008], [2.979, 3.756, 7.711], [8.364, 3.069, 13.422], [2.754, 0.649, 11.072], [9.613, 4.261, 11.471], [4.164, 3.02, 8.536], [10.232, 5.712, 11.622], [7.786, 0.639, 16.003], [4.05, 3.232, 5.388], [2.007, 5.783, 9.515], [5.555, 2.891, 5.972], [9.648, 7.823, 13.601], [9.461, 0.794, 8.818], [3.743, 1.508, 8.944], [9.966, 0.881, 7.289], [4.78, 9.854, 9.858], [0.534, 10.145, 6.976], [2.902, 4.169, 6.12], [2.411, 9.718, 8.716], [5.93, 6.527, 10.085], [6.595, 4.036, 5.46], [4.666, 2.876, 12.448], [0.008, 2.388, 7.012], [7.841, 0.525, 13.175], [5.775, 7.064, 12.621], [3.69, 7.985, 11.262], [1.239, 1.76, 12.834], [0.559, 6.25, 8.827], [9.084, 4.483, 6.059], [5.302, 6.772, 14.169], [1.488, 8.949, 7.63], [4.714, 3.75, 9.866], [8.576, 0.774, 6.479], [6.12, 1.372, 5.797], [6.996, 5.216, 7.76], [7.029, 0.372, 6.733], [2.475, 5.08, 10.908], [2.605, 8.134, 6.744], [6.599, 0.377, 8.358], [6.583, 7.89, 6.287], [0.71, 1.768, 19.518], [2.018, 9.012, 21.7], [5.543, 5.451, 25.28], [0.624, 0.203, 23.474], [3.294, 3.657, 21.155], [1.735, 8.95, 23.756], [7.297, 8.863, 17.882], [8.401, 3.701, 23.276], [4.401, 8.996, 17.699], [0.854, 5.604, 19.827], [7.237, 9.011, 21.424], [8.697, 3.786, 21.116], [3.101, 1.953, 25.245], [0.658, 8.944, 20.173], [9.648, 0.2, 24.862], [3.154, 0.204, 23.28], [8.349, 1.953, 25.236], [1.738, 1.953, 23.765], [6.985, 5.45, 23.753], [8.348, 5.456, 25.232], [5.544, 8.946, 25.281], [7.272, 1.901, 21.643], [0.292, 1.951, 25.289], [4.399, 0.197, 24.866], [3.151, 3.7, 23.281], [4.564, 3.657, 19.472], [4.545, 8.942, 21.186], [5.87, 3.698, 23.474], [3.498, 7.219, 21.171], [4.398, 7.198, 24.859], [4.534, 5.416, 21.348], [4.399, 3.699, 24.866], [6.987, 1.95, 23.758], [7.264, 5.438, 21.611], [2.014, 5.527, 21.524], [0.621, 3.701, 23.475], [2.229, 1.805, 17.731], [4.794, 7.089, 19.417], [8.398, 7.2, 23.269], [5.871, 0.199, 23.471], [-0.661, 5.444, 21.386], [3.841, 7.452, 14.418], [5.953, 1.996, 19.992], [9.646, 3.701, 24.864], [6.031, 8.87, 19.55], [1.735, 5.452, 23.759], [0.29, 5.453, 25.283], [8.402, 0.204, 23.274], [6.035, 2.561, 14.961], [3.149, 7.198, 23.275], [5.544, 1.947, 25.285], [3.392, 0.218, 21.194], [-0.715, 2.088, 21.004], [-0.401, 7.271, 19.645], [8.582, 0.214, 21.205], [7.295, 0.361, 19.584], [0.998, 4.179, 16.814], [-0.649, 4.302, 19.153], [9.129, 5.682, 16.928], [9.646, 7.2, 24.856], [-0.745, 8.928, 21.604], [0.618, 7.201, 23.464], [3.101, 8.949, 25.231], [6.985, 8.95, 23.751], [6.002, 5.398, 19.898], [-0.556, 0.003, 19.665], [5.869, 7.2, 23.464], [0.293, 8.948, 25.281], [8.647, 7.17, 21.161], [8.35, 8.951, 25.226], [3.099, 5.453, 25.236], [1.963, 10.511, 15.579], [2.906, 3.734, 17.719], [0.726, 8.372, 13.556], [9.764, 3.954, 17.206], [0.545, 9.061, 15.771], [9.829, 1.996, 18.016], [2.526, 7.677, 12.904], [2.502, 5.576, 18.403], [9.409, 7.973, 15.191], [6.395, 5.225, 17.72], [1.232, 1.58, 14.727], [4.555, 3.369, 14.3], [1.749, 7.887, 16.411], [7.253, 7.063, 19.691], [6.291, 3.524, 16.861], [4.979, 5.144, 14.085], [2.12, 7.559, 19.672], [4.713, 0.355, 19.532], [10.136, 0.267, 14.57], [-0.242, 9.539, 17.306], [8.541, 0.175, 17.862], [2.005, 1.825, 21.568], [4.426, 3.919, 16.322], [2.834, 2.615, 14.75], [8.568, 8.581, 12.708], [8.071, 3.283, 16.227], [3.258, 7.326, 17.777], [7.211, 3.666, 19.741], [6.012, 2.055, 17.859], [8.586, 1.53, 14.66], [1.757, 3.574, 19.769], [7.636, 7.072, 16.894], [4.529, 1.997, 21.46], [2.006, 0.026, 19.581], [-0.213, 2.605, 15.276], [3.399, 0.193, 17.803], [3.905, 5.521, 11.49]]}, "run_times": ["melt and quench of 2 cells with the learned potential PET-MAD, 64 runs (180 atoms): 2,372 to 5,645 s each on 4 vCPUs (AMD EPYC, Intel Xeon).", "r²SCAN relaxation, 128 runs (180 atoms): 135 to 1,018 s each on 16 vCPUs (AMD EPYC, Intel Xeon).", "HSE06 single point, 4 runs (180 atoms): 771 to 895 s each on 16 vCPUs (AMD EPYC)."]}